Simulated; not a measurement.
{"material": "amorphous Hf₄₀Zr₄₀Ba₂₀ oxide", "nominal_atomic_percent": {"Ba": 7.14, "Hf": 14.29, "O": 64.29, "Zr": 14.29}, "how_its_cells_were_made": "The learned potential PET-MAD-S 1.6 cooled 6 melts of about 98 atoms (starting temperature 4300 to 4500 K) at 96 to 99 K/ps, with its pressure corrected to DFT's, to 45% of their starting temperature, and then to 300 K in a few ps. VASP, in r²SCAN+rVV10 without spin, then relaxed each glass's atoms and volume at 0 K. Springs kept the hot anions from pairing. So fast a quench leaves more disorder than a real glass has, and the composition may really crystallise or unmix.", "cell": "Number 1 of 6. One cell's values scatter about the glass's.", "atoms_in_the_cell": {"Ba": 7, "Hf": 14, "O": 63, "Zr": 14}, "structure": {"method": "A learned potential's quench, last relaxed in r²SCAN+rVV10 by our DFT code.", "cubic_cell_side_angstrom": 11.124, "positions_angstrom": {"Ba": [[2.84, 9.54, 1.38], [0.27, 10.02, 7.84], [4.94, 3.53, 1.15], [5.45, 6.66, 5.36], [10.71, 4.31, 5.14], [9.15, 2.53, 8.69], [1.71, 1.56, 3.49]], "Hf": [[8.85, 5.7, 11.09], [4.21, 10.49, 9.1], [2.67, 5.85, 3.23], [1.15, 8.27, 4.77], [5.65, 4.23, 8.7], [3.08, 4.38, 6.69], [2.1, 2.29, 9.55], [7.03, 9.65, 7.89], [7.14, 8.97, 2.42], [3.9, 9.63, 4.85], [5.9, 7.26, 10.24], [8.67, 3.01, 1.61], [6.72, 0.84, 11.03], [8.85, 8.09, 5.24]], "O": [[7.07, 4.78, 7.21], [0.71, 6.44, 3.99], [3.42, 5.0, 4.85], [1.54, 1.8, 0.3], [0.57, 5.7, 0.08], [7.47, 4.77, 1.26], [9.87, 4.79, 7.58], [2.98, 0.76, 8.28], [7.43, 10.53, 9.81], [10.43, 10.03, 10.26], [4.69, 0.42, 10.65], [9.82, 7.58, 6.9], [5.55, 0.01, 7.69], [6.9, 1.92, 1.77], [0.37, 1.12, 9.29], [6.31, 10.61, 1.42], [9.82, 6.45, 9.4], [8.79, 1.37, 0.05], [5.29, 8.65, 8.87], [2.61, 9.3, 9.14], [7.22, 8.25, 6.43], [9.18, 7.74, 3.16], [9.73, 7.5, 0.54], [1.66, 8.02, 6.71], [7.85, 8.13, 9.04], [3.71, 3.29, 8.46], [8.56, 3.57, 3.59], [6.86, 1.52, 4.66], [0.64, 3.63, 9.38], [10.2, 0.68, 4.12], [5.38, 3.12, 6.58], [0.41, 10.94, 1.73], [1.52, 4.26, 2.54], [6.39, 2.68, 9.8], [4.09, 1.31, 2.45], [2.64, 3.98, 10.98], [4.16, 7.76, 11.07], [10.52, 9.28, 5.06], [8.83, 9.91, 1.47], [3.99, 5.62, 1.83], [2.11, 6.53, 9.26], [2.58, 2.49, 6.03], [3.13, 7.8, 4.08], [6.33, 4.64, 4.05], [4.86, 5.44, 10.17], [6.64, 7.22, 3.19], [7.11, 7.93, 0.55], [8.82, 2.46, 6.12], [8.55, 10.72, 7.03], [9.61, 3.9, 10.97], [4.26, 8.87, 6.57], [10.59, 2.37, 1.7], [8.09, 9.98, 4.08], [0.54, 8.71, 2.77], [8.52, 6.01, 5.18], [4.27, 5.87, 7.54], [4.42, 0.46, 5.04], [2.02, 10.17, 4.59], [1.34, 5.1, 7.01], [5.34, 9.65, 3.44], [7.31, 5.65, 9.63], [1.96, 7.08, 1.57], [9.8, 5.28, 2.05]], "Zr": [[4.2, 1.5, 6.74], [7.14, 3.49, 5.41], [8.6, 0.63, 5.29], [3.17, 7.72, 7.97], [10.81, 0.73, 0.12], [0.68, 3.79, 0.76], [7.95, 5.67, 3.16], [11.05, 6.91, 1.95], [8.53, 6.27, 7.77], [2.92, 6.06, 0.02], [8.81, 9.05, 10.69], [10.18, 10.05, 3.02], [0.37, 5.49, 8.81], [5.71, 0.62, 3.13]]}}, "density": {"method": "The volume that VASP's r²SCAN+rVV10 gave after the learned potential's quench.", "known_error": "It was 4% from the measured density (root mean square) in 45 oxide glasses and dense films.", "g_per_cm3": 6.93}, "thermal_conductivity": {"method": "Calculated by the harmonic theory of Allen and Feldman, in r²SCAN+rVV10 without spin, by our plane-wave PAW DFT code. That relaxed the cell's atoms again at its volume, to 0.003 eV/Å, and found its force constants by perturbation theory, at 500 eV and Γ. They were interpolated to 4×4×4 wavevectors, with the long-ranged forces of the Born charges. A mode's diffusivity sums its couplings to the others by the heat flux, and we gave that sum's delta function a Gaussian's standard deviation of 1.1 meV, which is four spacings of the lower half of the modes. The modes have Bose–Einstein statistics, and the structure is frozen at every temperature. Anharmonicity, the long free paths of sound waves, any electrons' heat and a film's interfaces are left out.", "known_error": "It usually reads low, and it failed its check on films. For about 55 bulk oxide glasses at room temperature, it gave a median 0.8 of the measured value, and 0.65 to 1.1 for eight in ten. About a quarter of those were measured as diffusivities, which we multiplied by our own heat capacities. For 19 oxide and nitride films the median was 0.8 too, but that range was 0.5 to 1.6, and it predicted the changes between one laboratory's films no better than assuming none. In–Zn and In–Ga–Zn oxides read 0.45 to 0.75, and no oxide of Hf or Zr could be checked. Other temperatures are nearly unchecked, and the cold values can be much lower still, as Si₃N₄'s was at 100 K.", "at_300_k_w_per_m_k": 0.743, "along_x_y_and_z_at_300_k_w_per_m_k": [0.695, 0.787, 0.747], "by_temperature_w_per_m_k": {"100 K": 0.381, "150 K": 0.518, "200 K": 0.619, "250 K": 0.692, "300 K": 0.743, "400 K": 0.806, "500 K": 0.841, "600 K": 0.862}}, "dielectric_response": {"method": "Perturbation theory in r²SCAN+rVV10 by our DFT code, on a shifted 2×2×2 mesh, with the ions' part from the harmonic modes at Γ. One soft mode can dominate that part in a cell.", "known_error": "These weren't themselves checked against measurements. In 356 oxide cells both constants were a median 2% above those of a method in VASP, whose static constant erred by about 25% against measured oxides. That one was 1.6 to 1.8 times too high for five of nine films with much La or Zr, and only 0.4 to 0.6 of the four highest measured constants, those of Nb₂O₅, SrTa₂O₆, LaLuO₃ and a bismuth borate.", "electronic_dielectric_constant": 4.18, "static_dielectric_constant": 21.0, "mean_born_charges_e": {"Ba": 2.86, "Hf": 4.78, "O": -2.46, "Zr": 4.88}}, "run_times": ["r²SCAN+rVV10 relaxation, perturbation theory with a field and Allen–Feldman sums in our DFT code (98 atoms): 520 s on 16 vCPUs (AMD EPYC)."]}